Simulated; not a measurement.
{"material": "amorphous Si₇₇K₂₃ oxide", "nominal_atomic_percent": {"K": 8.66, "O": 62.34, "Si": 29.0}, "how_its_cells_were_made": "The learned potential PET-MAD-S 1.6 cooled 6 melts of about 100 atoms (starting temperature 4000 to 4400 K) at 89 to 98 K/ps, with its pressure corrected to DFT's, to 45% of their starting temperature, and then to 300 K in a few ps. VASP, in r²SCAN+rVV10 without spin, then relaxed each glass's atoms and volume at 0 K. Springs kept the hot anions from pairing. So fast a quench leaves more disorder than a real glass has, and the composition may really crystallise or unmix.", "cell": "Number 2 of 6. One cell's values scatter about the glass's.", "atoms_in_the_cell": {"K": 10, "O": 63, "Si": 29}, "structure": {"method": "A learned potential's quench, last relaxed in r²SCAN+rVV10 by our DFT code.", "cubic_cell_side_angstrom": 11.486, "positions_angstrom": {"K": [[0.47, 4.16, 5.46], [9.87, 6.39, 2.53], [1.6, 7.56, 0.5], [1.85, 10.33, 8.96], [11.24, 10.72, 0.84], [3.44, 5.64, 7.04], [6.15, 2.94, 6.82], [7.94, 5.6, 9.96], [7.09, 4.23, 3.43], [0.85, 3.99, 9.64]], "O": [[7.48, 1.31, 5.04], [11.31, 8.45, 2.33], [9.69, 9.3, 6.54], [4.68, 9.58, 7.46], [3.43, 6.55, 4.28], [6.62, 4.99, 0.56], [4.84, 8.31, 2.75], [9.48, 4.99, 4.87], [2.27, 8.55, 3.1], [0.23, 10.81, 6.88], [3.89, 8.98, 5.12], [7.99, 1.6, 8.89], [7.72, 9.86, 11.25], [1.65, 3.3, 0.78], [0.46, 8.29, 7.55], [5.93, 8.85, 9.58], [5.27, 1.75, 3.83], [2.49, 1.19, 3.66], [9.74, 1.19, 6.27], [10.89, 6.72, 9.45], [0.23, 1.16, 5.02], [0.35, 8.82, 5.0], [5.46, 11.09, 5.4], [9.05, 8.37, 9.02], [9.3, 11.23, 4.01], [5.18, 9.56, 0.42], [0.98, 5.61, 7.6], [7.85, 5.26, 7.17], [8.8, 0.39, 1.53], [8.72, 9.4, 2.14], [5.63, 5.23, 5.69], [3.97, 4.39, 0.19], [3.44, 1.98, 10.86], [9.34, 7.77, 0.01], [0.14, 5.49, 0.55], [10.11, 6.6, 6.91], [4.82, 5.26, 2.49], [5.62, 2.49, 9.46], [9.77, 1.04, 10.68], [3.66, 1.22, 8.28], [9.22, 10.86, 8.65], [0.9, 10.68, 3.29], [3.37, 3.79, 8.78], [2.96, 11.16, 6.35], [7.28, 9.52, 7.42], [6.82, 11.11, 3.13], [2.12, 5.4, 2.35], [9.63, 2.78, 1.2], [4.63, 6.9, 0.5], [3.81, 2.55, 2.09], [10.82, 1.41, 8.34], [11.37, 9.17, 10.39], [6.97, 7.8, 1.23], [7.39, 1.93, 11.4], [7.78, 6.98, 5.53], [3.26, 3.89, 4.16], [9.49, 2.38, 3.79], [6.08, 11.48, 10.11], [3.69, 2.1, 5.69], [11.42, 3.97, 2.73], [0.08, 1.4, 2.45], [5.93, 7.2, 7.52], [1.37, 1.69, 7.09]], "Si": [[6.2, 0.55, 4.33], [5.98, 8.76, 7.96], [8.24, 8.69, 0.77], [10.26, 8.09, 10.11], [5.37, 8.14, 1.24], [0.94, 4.58, 1.53], [9.1, 1.16, 4.81], [3.95, 2.47, 9.35], [3.69, 2.3, 3.85], [0.97, 0.73, 3.67], [0.74, 9.07, 3.43], [6.2, 9.99, 10.7], [3.43, 5.24, 3.31], [10.53, 2.64, 2.56], [11.31, 9.31, 6.44], [11.38, 0.94, 6.72], [8.87, 1.56, 0.44], [11.42, 6.73, 7.87], [8.83, 9.51, 7.89], [2.92, 1.27, 6.81], [4.25, 10.23, 6.04], [6.64, 6.17, 6.41], [8.38, 10.87, 2.73], [9.48, 0.89, 9.05], [8.96, 5.9, 6.04], [6.75, 1.49, 9.97], [3.26, 3.0, 0.67], [3.63, 8.1, 3.81], [5.12, 5.32, 0.86]]}}, "density": {"method": "The volume that VASP's r²SCAN+rVV10 gave after the learned potential's quench.", "known_error": "It was 4% from the measured density (root mean square) in 45 oxide glasses and dense films.", "g_per_cm3": 2.43}, "thermal_conductivity": {"method": "Calculated by the harmonic theory of Allen and Feldman, in r²SCAN+rVV10 without spin, by our plane-wave PAW DFT code. That relaxed the cell's atoms again at its volume, to 0.003 eV/Å, and found its force constants by perturbation theory, at 500 eV and Γ. They were interpolated to 4×4×4 wavevectors, with the long-ranged forces of the Born charges. A mode's diffusivity sums its couplings to the others by the heat flux, and we gave that sum's delta function a Gaussian's standard deviation of 1.3 meV, which is four spacings of the lower half of the modes. The modes have Bose–Einstein statistics, and the structure is frozen at every temperature. Anharmonicity, the long free paths of sound waves, any electrons' heat and a film's interfaces are left out.", "known_error": "It usually reads low, and it failed its check on films. For about 55 bulk oxide glasses at room temperature, it gave a median 0.8 of the measured value, and 0.65 to 1.1 for eight in ten. About a quarter of those were measured as diffusivities, which we multiplied by our own heat capacities. For 19 oxide and nitride films the median was 0.8 too, but that range was 0.5 to 1.6, and it predicted the changes between one laboratory's films no better than assuming none. In–Zn and In–Ga–Zn oxides read 0.45 to 0.75, and no oxide of Hf or Zr could be checked. Other temperatures are nearly unchecked, and the cold values can be much lower still, as Si₃N₄'s was at 100 K.", "cautions": ["Some of these results are doubtful; see the notes after them."], "at_300_k_w_per_m_k": 0.735, "along_x_y_and_z_at_300_k_w_per_m_k": [0.783, 0.602, 0.821], "by_temperature_w_per_m_k": {"100 K": 0.392, "150 K": 0.524, "200 K": 0.616, "250 K": 0.684, "300 K": 0.735, "400 K": 0.808, "500 K": 0.853, "600 K": 0.884}, "notes_on_the_results": {"cautions": ["In this cell, some interpolated modes away from Γ are imaginary, and are left out."]}}, "dielectric_response": {"method": "Perturbation theory in r²SCAN+rVV10 by our DFT code, on a shifted 2×2×2 mesh, with the ions' part from the harmonic modes at Γ. One soft mode can dominate that part in a cell.", "known_error": "These weren't themselves checked against measurements. In 356 oxide cells both constants were a median 2% above those of a method in VASP, whose static constant erred by about 25% against measured oxides. That one was 1.6 to 1.8 times too high for five of nine films with much La or Zr, and only 0.4 to 0.6 of the four highest measured constants, those of Nb₂O₅, SrTa₂O₆, LaLuO₃ and a bismuth borate.", "electronic_dielectric_constant": 2.26, "static_dielectric_constant": 5.95, "mean_born_charges_e": {"K": 1.18, "O": -1.62, "Si": 3.12}}, "run_times": ["r²SCAN+rVV10 relaxation, perturbation theory with a field and Allen–Feldman sums in our DFT code (102 atoms): 480 s on 16 vCPUs (AMD EPYC)."]}